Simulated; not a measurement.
{"formula": "Y7Zn", "space_group": "P4/mmm", "property": "magnetic moments under pressure", "method": {"name": "r²SCAN, from cells of slightly less and more volume with the shape and atoms relaxed, at 0 K", "program": "dft", "known_error": "In our tests of r²SCAN on three strongly magnetic metals, the net moment's fall with pressure was within 12% of the measured one in two of them, but three times too small in YFe₂, and in 29 crystals whose d ln m/d ln V was 1 or more, another meta-GGA found no magnetic order in half, and typically differed by a factor of two in the rest."}, "caution": "The crystal's structure or ground state is in some doubt; see the notes after the results.", "values": {"log_moment_slope_with_log_volume": 0.42, "hydrostatic_bulk_modulus_GPa": 42.4}, "structure": {"cell": {"a": 3.604, "c": 18.958}, "sites": [["Y", "1a", 0, 0, 0], ["Y", "2g", 0, 0, 0.2699], ["Y", "2h", 0.5, 0.5, 0.1362], ["Y", "2h", 0.5, 0.5, 0.4075], ["Zn", "1b", 0, 0, 0.5]], "relaxed_in": "r²SCAN", "starting_structure": "a calculated one from the Alexandria database"}, "ground_state": {"method": "r²SCAN", "program": "dft", "energy_above_hull_meV_per_atom": 41, "magnetic_order": "antiferromagnetic"}, "notes_on_the_results": {"notes": ["With 2% less and more volume (steps of 0.02 in ln V), and the shape and atoms relaxed, in the same magnetic order, the pressure changes by +0.87 and −0.82 GPa, which is a bulk modulus of 42.4 GPa. Each 1% of volume changes a by 0.31% and c by 0.38%.", "The integral of the spin density's size, which is 0.60 μB per atom, changes by −0.91% when squeezed and by +0.76% when stretched, so d ln m/d ln V is 0.42.", "The remaining notes are on the crystal's structure and ground state.", "DFT often gives a metal weak moments that the real one lacks, so this one's may not be real.", "In its magnetic order, a distortion shifts atoms by up to 0.02 Å, which is averaged out in the structure that is given."]}, "run_times": {"this_property": ["r²SCAN relaxation in a fixed cell, 6 runs (16 atoms, 180 k-points, spin-polarised): from 55 s (1 step) to 1.9 min (3 steps) on 16 vCPUs (AMD EPYC), summing to 8.3 min."]}}